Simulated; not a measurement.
{"material": "amorphous SrO on GaAs", "family": "amorphous insulators on silicon, germanium and other cubic channels", "design": {"channel": "GaAs", "host": "Sr", "guest": null, "share": 0.2, "nitrogen": 0}, "what": "band alignment of amorphous SrO and GaAs(001), as the mean of 10 stacks", "method": "A stack is periodic, with two abrupt interfaces on GaAs(001), and has no native oxide, interlayer or hydrogen. No fixed charge is added. Both of the channel's faces end in Ga. The insulator has just enough extra anions to take the electrons of the faces' cut bonds. The insulator was melted and quenched between the faces by the learned potential PET-MAD, with every mass set to 25 u, under restraints that keep the channel whole, its back bonds free of anions, the anions apart and the film unpolarised. Then r²SCAN relaxed it for up to about eight steps at one k-point, with the channel's inner planes held, and lined up the two sides by the potentials at their atoms. The insulator's edges are medians over 5 cells of the glass alone, which PET-MAD quenched and r²SCAN relaxed. They are from PBE0 with 1/ε∞ of exact exchange, in one snapshot of PET-MAD's zero-point and 300 K vibrations. The channel's edges are HSE06's at r²SCAN's lattice, with the valence edge raised as spin–orbit coupling raises r²SCAN's. The code is our DFT code, but for the channel's lattice and spin–orbit shift and the glass's ε∞, which are VASP's. VASP is version 6.6.1, in our patched build r9 for the channel, and our patched build r10 for the permittivity. Stacks and cells of the glass are tested by their structures, with limits of our own, and those that fail are left out of the means. A stack fails if no chain of bonds leads through its insulator, if it holds a molecule of N₂, or if it partly crystallised. A cell of the glass fails for either of the last two reasons, and also counts as partly crystallised if neighbouring cations' bond-order vectors q₆ overlap by over 0.5 on average. One with a bond between two anions is also run in r²SCAN on 2×2×2 k-points, and fails unless it has a gap of at least 0.5 eV there. Any that fail several tests are counted under only one. The method's own check against measurements was made without these tests. PET-MAD gives forces in two ways, as the gradient of its energy and by a quicker direct prediction, which needn't agree with it. The glass alone was quenched with the gradient. The stacks, and the glasses in the method's own check against measurements, were quenched with the direct forces. On average, the middles of the stacks' films are 92% as dense as the glass. The optical permittivity is from r²SCAN in VASP.", "check_against_measurements": {"summary": "This method failed its check, against internal photoemission from one group on 12 channels and photoemission from seven groups on silicon. Between channels, a change in the insulator's conduction edge over the channel's valence edge was 0.68 eV off (root mean square), where 0.5 was allowed and predicting no change gives 0.70. A change of insulator was 0.69 eV off for electrons, against 0.64, and 0.87 for holes, against 0.92. Without silica, both were about twice as far off as predicting no change. Against internal photoemission, the conduction edges of insulators other than silica lay 0.5 eV too low on silicon, on average, and 0.5 eV too high on germanium. Barriers for holes were 0.7 eV too high on average, and Al₂O₃'s and HfO₂'s on silicon 0.9 to 2.3 eV too high. Nine of the alloy channels weren't compared, SiGe among them. The channel's gap, which the barrier for electrons subtracts, is unchecked, as are the density, the permittivity and the bonds.", "properties": {}}, "caveats": ["The potential feels no long-range field, and it sets where the ions near the interface end up, and so the interface's dipole. Melting eight pairs again in r²SCAN moved their mean barriers by up to 0.7 eV, and the standard errors leave that out.", "A stack has a gap if r²SCAN gives it over 0.3 eV at its one k-point. The others are averaged in, and the mean is unsound if they are the majority.", "By our own rule, a cell is partly crystallised if its cations' strongest Bragg peak is over half a perfect crystal's. Glassy ones have 0.15 to 0.4 of it, and some lie between.", "The hybrid's gaps of these glasses can miss those of real films by about 2 eV either way. Silica's is 9.9 eV against a measured 8.9 (Afanas'ev and Stesmans, 2000)."], "percent_of_stacks_with_a_gap": 80.0, "channel_gap_ev": 1.231, "values": {"electron_barrier_ev": 1.167, "hole_barrier_ev": 1.781, "insulator_gap_ev": 4.18, "density_g_cm3": 4.264, "optical_permittivity": 3.365}, "standard_errors_of_sampling": {"electron_barrier_ev": 0.145, "hole_barrier_ev": 0.108, "insulator_gap_ev": 0.145, "density_g_cm3": 0.027, "optical_permittivity": 0.013}, "standard_deviation_between_stacks_ev": 0.299, "with_the_glass_edges_from": {"r2scan": {"electron_barrier_ev": 0.568, "hole_barrier_ev": 0.512}, "hse06": {"electron_barrier_ev": 0.776, "hole_barrier_ev": 1.219}, "dielectric_dependent_pbe0_at_rest": {"electron_barrier_ev": 1.21, "hole_barrier_ev": 1.895}}, "tests_of_the_structures": {"stacks": {"calculated": 10, "passed": 10}, "cells_of_the_glass": {"calculated": 6, "passed": 5, "partly_crystallised": 1}}, "definitions": "The barrier for holes is the channel's valence edge less the insulator's, and that for electrons is the insulator's conduction edge less the channel's. By our own rule, the glass's valence edge passes over one filled level for every 20 anions, which in oxides usually puts it 0.2 to 0.7 eV under the highest, and with nitrogen can put it further. Its conduction edge passes over up to as many empty levels that are spread over fewer than ten atoms.", "run_times": ["r²SCAN and HSE06 on the channel's crystal in our DFT code (8 atoms): 46 s on 16 vCPUs (Intel Xeon).", "melt and quench of the insulator on the channel with PET-MAD, 10 runs (226 atoms): 656 to 1,716 s each on 16 vCPUs (AMD EPYC, Intel Xeon).", "r²SCAN relaxation of the stack in our DFT code, 10 runs (226 atoms): 315 to 795 s each on 16 vCPUs (Intel Xeon).", "melt, quench and vibrations of the glass with PET-MAD, on its energy's gradient, 6 runs (100 atoms): 2,763 to 3,463 s each on 4 vCPUs (AMD EPYC).", "r²SCAN relaxation of the glass in our DFT code, 6 runs (100 atoms): 162 to 831 s each on 16 vCPUs (AMD EPYC, Intel Xeon).", "levels of the glass in our DFT code, once with HSE06 and twice with dielectric-dependent PBE0, 6 runs (100 atoms): 266 to 469 s each on 16 vCPUs (AMD EPYC, Intel Xeon)."]}